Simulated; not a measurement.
{"formula": "Tb4Ni13C4", "space_group": "Cmmm", "property": "electric field gradients and quadrupole couplings", "method": {"name": "r²SCAN", "program": "our DFT code", "known_error": "In our tests on 74 crystals, 83 quadrupole couplings of various elements lay typically 10% from the measured ones, and within 25% four times in five, though small ones can be far off."}, "notes": ["The gradients are for atoms at rest. Vzz is the tensor's principal value of largest size. A coupling is the size of eQVzz/h, for the isotope's tabulated quadrupole moment Q (Stone, IAEA, INDC(NDS)-0833, 2021). A site's number counts its element's sites in the structure's order.", "In our tests on five metals of lanthanides with 4f in the core, each relaxed in both codes, our DFT code's and VASP's gradients at atoms other than the lanthanide and Pt differed by up to a quarter, and small ones and their asymmetries by more.", "Any hyperfine field from the 4f moments of Tb is left out.", "The remaining notes are on the crystal's structure and ground state.", "Tb is calculated as trivalent, with its 4f electrons held in the core, so their moment and levels are left out. Its PAW file is pslibrary's, regenerated with an added f projector that was set by agreement with VASP."], "caution": "Some of these results are doubtful; see the notes after them.", "structure": {"cell": {"a": 11.656, "b": 11.889, "c": 3.843}, "sites": [["Tb", "4g", 0.1528, 0, 0], ["Tb", "4i", 0, 0.3118, 0], ["Ni", "2c", 0.5, 0, 0.5], ["Ni", "4e", 0.25, 0.25, 0], ["Ni", "4g", 0.3775, 0, 0], ["Ni", "8q", 0.1079, 0.1769, 0.5], ["Ni", "8q", 0.1819, 0.3917, 0.5], ["C", "4f", 0.25, 0.25, 0.5], ["C", "4j", 0, 0.0571, 0.5]], "relaxed_in": "r²SCAN", "starting_structure": "a calculated one from the Materials Project"}, "values": {"sites": {"Tb1": {"Vzz_1e21_V_per_m2": null}, "Tb2": {"Vzz_1e21_V_per_m2": null}, "Ni1": {"Vzz_1e21_V_per_m2": -2.76, "asymmetry": 0.18, "Vzz_axis": "along a", "isotope": "61Ni", "quadrupole_coupling_size_MHz": 10.8, "highest_NQR_line_MHz": 5.43}, "Ni2": {"Vzz_1e21_V_per_m2": -1.97, "asymmetry": 0.52, "Vzz_axis": "at 90° to its shortest bond (to C)", "isotope": "61Ni", "quadrupole_coupling_size_MHz": 7.72, "highest_NQR_line_MHz": 4.03}, "Ni3": {"Vzz_1e21_V_per_m2": -3.95, "asymmetry": 0.76, "Vzz_axis": "along c", "isotope": "61Ni", "quadrupole_coupling_size_MHz": 15.5, "highest_NQR_line_MHz": 8.44}, "Ni4": {"Vzz_1e21_V_per_m2": -2.54, "asymmetry": 0.8, "Vzz_axis": "towards a neighbouring C", "isotope": "61Ni", "quadrupole_coupling_size_MHz": 9.93, "highest_NQR_line_MHz": 5.47}, "Ni5": {"Vzz_1e21_V_per_m2": -0.72, "asymmetry": 0.18, "Vzz_axis": "at 47° to its shortest bond (to C)", "isotope": "61Ni", "quadrupole_coupling_size_MHz": 2.81, "highest_NQR_line_MHz": 1.41}, "C1": {"Vzz_1e21_V_per_m2": 0.21, "asymmetry": 0.23}, "C2": {"Vzz_1e21_V_per_m2": -2.4, "asymmetry": 0.72}}}, "ground_state": {"method": "r²SCAN", "program": "our DFT code", "energy_above_hull_meV_per_atom": 4, "magnetic_order_without_4f_moments": "none"}, "notes_on_the_results": {"notes": ["In 10²¹ V/m², Vzz comes out as +2.97 (asymmetry 0.75) at Tb1 and +2.43 (asymmetry 0.13) at Tb2. That isn't given as a value, since the 4f electrons are frozen as a round shell, which leaves out their own gradient.", "By Löwdin's projections, Ni1's d orbitals hold 8.85 electrons, and dxy + dx²−y² − (dxz + dyz)/2 − dz² is +0.12, with z along the axis of Vzz; Ni3's d orbitals hold 8.87 electrons, and dxy + dx²−y² − (dxz + dyz)/2 − dz² is +0.14, with z along the axis of Vzz; Ni4's d orbitals hold 8.81 electrons, and dxy + dx²−y² − (dxz + dyz)/2 − dz² is +0.34, with z along the axis of Vzz. These counts move charge from anions to cations, so they compare only between sites with like neighbours, and to about 0.03 electron. A positive imbalance makes Vzz more positive, but uneven p orbitals, which aren't counted, often outweigh it.", "The gradient at Ni1, Ni2, Ni3, Ni4 and Ni5 is less sure than the known error says. In our repeats of gradients over 0.3 × 10²¹ V/m² that passed our other checks, our DFT code's and VASP's sizes differed by over a quarter at 17 of 48 sites of Ni and 12 of 44 of Ir, against 4% of all others.", "At C1 and C2, a coarser mesh of k-points may change the gradient by up to a quarter, or by 0.04 × 10²¹ V/m² where it is small.", "Where the asymmetry is near 1, Vzz's sign and axis say little."]}, "run_times": {"this_property": ["Our DFT code, r²SCAN single point with electric field gradients, 2 runs (21 atoms): 36 s (324 k-points) and 67 s (704 k-points) on 16 vCPUs (AMD EPYC).", "Our DFT code, r²SCAN single point (21 atoms, 324 k-points): 44 s on 16 vCPUs (AMD EPYC).", "Together these used 39 vCPU-minutes."]}}